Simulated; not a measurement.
{"formula": "Ca(O2)Br", "space_group": "C2/m", "property": "relaxed structure and formation energy", "method": {"name": "r²SCAN", "program": "dft", "known_error": "On oxides and halides in our tests, it missed measured formation enthalpies by 0.07 eV per atom and volumes by 1% on average. Its competing phases and elements may have used any of our builds. Put on one zero, their energies agreed within 0.13 meV per atom in nine of ten, but about one magnetic run in fifty ended in another state."}, "notes": ["A learned potential took the relaxation's first steps, and DFT finished it. No distortion of lower symmetry was looked for, except any that an order of spins or orbitals brings, so the crystal may be unstable against one.", "The hull is built from a list of measured and predicted phases of these elements, in the same method. Most of those were relaxed by a learned potential and then loosely by DFT, which in a few left the potential's cell as it was.", "The formation energy is relative to fcc Ca, solid Br₂ and O₂ molecules.", "Our list of phases has no other structure of this formula, so none was compared."], "caution": "Some of these results are doubtful; see the notes after them.", "structure": {"cell": {"a": 12.698, "b": 5.795, "c": 4.293, "beta": 91.96}, "sites": [["Ca", "4i", 0.135, 0, 0.2569], ["Br", "4i", 0.3065, 0, 0.768], ["O", "8j", 0.0447, 0.1158, 0.7194]], "relaxed_in": "r²SCAN", "before_relaxation": {"source": "a calculated one from the Open Quantum Materials Database", "space_group": "C2/m", "cell": {"a": 12.479, "b": 5.765, "c": 4.249, "beta": 90.92}, "sites": [["Ca", "4i", 0.1387, 0, 0.2544], ["Br", "4i", 0.3084, 0, 0.7608], ["O", "8j", 0.0431, 0.1182, 0.7324]]}}, "values": {"formation_energy_eV_per_atom": -1.604, "energy_above_hull_meV_per_atom": 80, "cohesive_energy_eV_per_atom": 3.88, "band_gap_eV": 0.66, "gap_is_direct": false, "least_direct_gap_eV": 0.71, "density_g_per_cm3": 3.2, "volume_Å3_per_atom": 19.73, "magnetic_order": "none", "dimensions_of_bonding": 3, "is_polar": false, "nearest_neighbours_Å": {"O–O": 1.34, "Ca–O": 2.38, "Ca–Br": 2.99}, "neighbours": {"Ca": "6 O (2 at 2.38, 2 at 2.42 and 2 at 2.63 Å) and 4 Br (2 at 2.99, 1 at 3.04 and 1 at 3.08 Å)", "Br": "4 Ca (2 at 2.99, 1 at 3.04 and 1 at 3.08 Å)", "O": "1 O at 1.34 Å and 3 Ca (1 at 2.38, 1 at 2.42 and 1 at 2.63 Å)"}, "lowest_mixture_of_other_formulas": [{"formula": "CaO2", "space_group": "C2/c", "share_of_atoms": 0.375, "formation_energy_eV_per_atom": -2.161, "structure_is_from": "OQMD"}, {"formula": "CaBr2", "space_group": "R-3m", "share_of_atoms": 0.375, "formation_energy_eV_per_atom": -2.313, "structure_is_from": "Alexandria"}, {"formula": "O2", "space_group": "C2/m", "share_of_atoms": 0.25, "formation_energy_eV_per_atom": -0.028, "structure_is_from": "the Materials Project"}], "energy_above_that_mixture_meV_per_atom": 80}, "notes_on_the_results": {"notes": ["With a gap as narrow as this crystal's, r²SCAN can put the wrong valley lowest, as it does in Ge.", "Through its 4 Br and 6 O, Ca shares faces with 4 Ca, edges with 4 Ca, and corners with 2 Ca.", "The CaBr₂ in the mixture lies 8 meV per atom below a measured form, which is in space group Pnnm (COD 4031227).", "The relaxed crystal is itself among the listed phases, one from OQMD.", "No moments survive from a start with parallel spins.", "The band gap is indirect, from the zone-boundary point k = (0.5, 0.5, −0.5) to the zone-boundary point k = (0, 0, 0.5). The least direct gap lies at the zone-boundary point k = (0, 0, 0.5). Here k is in the reciprocal axes of the conventional cell.", "At its size, the gap in r²SCAN is typically 20 to 40% too narrow, by our tests, and can be under half the real one."]}, "run_times": {"relaxation_and_ground_state": ["The learned potential PET-MAD, first guess at the structure, which DFT may not use (8 atoms): 10 s on 4 vCPUs (Intel Xeon).", "r²SCAN single point, 2 runs (8 atoms): 6 s (64 k-points, spin-polarised) and 12 s (270 k-points) on 4 vCPUs.", "r²SCAN relaxation (8 atoms, 120 k-points, 7 steps): 14 s on 4 vCPUs (Intel Xeon 6975P-C).", "r²SCAN single point with band energies, 2 runs (8 atoms, 144 k-points): 15 s (bands at 244 k-points) and 17 s (bands at 32 k-points) on 4 vCPUs (Intel Xeon).", "Together these used 4.9 vCPU-minutes."]}}